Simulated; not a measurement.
{"formula": "SnS", "space_group": "I4/m", "property": "refractive index and optical absorption", "method": {"name": "r²SCAN+rVV10 by independent particles, moved to HSE06's gap, without excitons, local fields, phonons or spin–orbit coupling", "program": "dft", "known_error": "In our tests on 54 crystals with direct gaps over 1.2 eV, it missed the refractive index measured below the gap by 3% on average, while Abbe numbers were about a quarter too high, and absorption near the edge was often only half the measured."}, "notes": ["The onsets share the error of HSE06's gap. In our tests on 150 semiconductors to which it gave 1 to 4 eV, HSE06 missed the measured gap by 0.3 eV on average, and was up to about 1 eV too narrow in ionic ones.", "Coordinates of k are in the reciprocal axes of the conventional cell."], "caution": "Some of these results are doubtful; see the notes after them.", "structure": {"cell": {"a": 11.189, "c": 3.728}, "sites": [["Sn", "8h", 0.1028, 0.2187, 0], ["S", "8h", 0.1359, 0.6634, 0]], "relaxed_in": "r²SCAN+rVV10", "starting_structure": "a calculated one from the Alexandria database"}, "values": {"refractive_index_at_long_wavelengths": 2.92, "electronic_permittivity": 8.55, "refractive_index_at_589_nm": 3.57, "refractive_index_at_589_nm_by_polarisation": {"across c": 3.78, "along c": 3.12}, "birefringence_at_long_wavelengths": 0.26, "birefringence_at_589_nm": 0.662, "abbe_number": null, "onset_of_direct_absorption_at_1_per_μm_eV": 1.93, "onset_above_band_gap_eV": 0.61, "onset_of_direct_absorption_at_10_per_μm_eV": 2.37, "direct_absorption_at_589_nm_per_μm": 6.8, "efficiency_of_an_ideal_solar_cell_0.5_μm_thick_by_direct_absorption_percent": 14.9}, "measured": ["Measured on SnS (Pnma): electronic permittivity 19 (single crystal, along b, 300 K, oscillator fit to polarised far-infrared reflectivity).", "Measured on SnS (orthorhombic): refractive index 3.6 (single crystal, infrared, extrapolated to zero wavelength, excluding lattice and free-carrier parts, infrared reflection)."], "ground_state": {"method": "r²SCAN+rVV10", "program": "dft", "energy_above_hull_meV_per_atom": 112, "magnetic_order": "none"}, "notes_on_the_results": {"notes": ["Every transition is moved up by 0.38 eV, which makes the least direct gap 1.92 eV, as in HSE06. The band gap in HSE06 is 1.32 eV, and without phonons nothing is absorbed between the two.", "The transition across r²SCAN+rVV10's least direct gap, at a point near k = (0.39, 0.1, 0.34), is weak: its Kane energy 2|p|²/m is 0.26 eV, as a mean over polarisations (0.38 across c and 0.00 along c). The first transition at that point whose mean Kane energy is 1 eV or more lies 1.54 eV higher.", "The polarisations' onsets lie close together: their spread, from where one reaches 1 per μm to where all do, is 0.05 eV.", "Up to 9 eV, the mean ε₂, smoothed by 0.1 eV, has peaks of 12 at 3.6 eV and 8.8 at 6.4 eV.", "Light of 589 nm lies above the direct gap, so the index there is the real part of a complex one, which we haven't tested and which can change fast with the wavelength. The mean index rises by 0.3059 from 656 to 486 nm, for an Abbe number of 8.4, which doesn't count, since the crystal absorbs at or near those wavelengths.", "Sunlight (AM1.5G) offers 35.5 mA/cm² above the band gap of 1.32 eV, of which a film 500 nm thick on a mirror, with no reflection at its front, absorbs 16.1 by direct transitions. With only the radiative loss of a perfect absorber with that gap, a film's efficiency would be 14.9%. With so indirect a gap a real film also absorbs with a phonon's help, as silicon does, and could be far more efficient.", "Spin–orbit coupling, which is left out, narrows the least direct gap by 0.14 eV, and may move the onsets by as much.", "The remaining notes are on the crystal's structure and ground state.", "The crystal lies 112 meV per atom above another structure of this formula, a measured one (COD 8104281) in space group Pnma.", "At its size, the gap in r²SCAN+rVV10 is typically 20 to 40% too narrow, by our tests, and can be under half the real one."]}, "run_times": {"this_property": ["HSE06 single point with band energies (8 atoms, 81 k-points, bands at 6 k-points): 14 s on 16 vCPUs (AMD EPYC).", "r²SCAN+rVV10 single point with independent-particle optics (8 atoms, 81 k-points, 82 bands, k·p interpolation between the k-points): 19 s on 4 vCPUs (AMD EPYC).", "r²SCAN+rVV10 single point with independent-particle optics (8 atoms, 81 k-points, 1 k-point for the optics, 16 empty bands): 11 s on 4 vCPUs (AMD EPYC).", "Together these used 5.7 vCPU-minutes."]}}